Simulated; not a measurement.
{"formula": "SrPbBr4", "space_group": "P2/m", "property": "refractive index and optical absorption", "method": {"name": "r²SCAN with spin–orbit coupling, by independent particles, with the shift that would give HSE06's gap without the coupling, and without excitons, local fields or phonons", "program": "dft", "known_error": "In our tests it missed 15 measured gaps of compounds of Tl, Pb or Bi by 0.4 eV on average, mostly too low, and eight refractive indices were 4% too high."}, "notes": ["Each transition is smeared by 0.1 eV, which limits how well an onset is placed.", "Local fields would lower the index and the absorption most for light polarised perpendicular to its layers. In our tests on four layered semiconductors, that index less the one within the layers was 0.2 to 0.6 too high, so a large birefringence may be half the real one, and a small one many times too small or of the wrong sign.", "In our tests on five halides of Tl or Pb, HSE06's gap with the coupling was 0.4 to 1.0 eV narrower than the measured one.", "The remaining notes are on the crystal's structure and ground state.", "Without spin–orbit coupling, the gap in r²SCAN+rVV10 of a halide of Tl or Pb is typically about 10% too narrow.", "With spin–orbit coupling a gap in r²SCAN+rVV10 is usually too narrow, so it needn't be nearer the real one than the gap without."], "values": {"refractive_index_at_long_wavelengths": 1.99, "electronic_permittivity": 3.96, "refractive_index_at_589_nm": 2.08, "refractive_index_at_589_nm_by_polarisation": {"along a": 2.01, "along c": 2.11, "along b": 2.12}, "birefringence_at_long_wavelengths": 0.089, "birefringence_at_589_nm": 0.105, "abbe_number": 15, "onset_of_direct_absorption_at_1_per_μm_eV": 3.65, "onset_above_band_gap_eV": 0.15, "onset_of_direct_absorption_at_10_per_μm_eV": 3.81, "direct_absorption_at_589_nm_per_μm": 0, "efficiency_of_an_ideal_solar_cell_0.5_μm_thick_by_direct_absorption_percent": 0.7}, "structure": {"cell": {"a": 6.194, "b": 4.473, "c": 7.765, "beta": 90.16}, "sites": [["Sr", "1a", 0, 0, 0], ["Pb", "1f", 0, 0.5, 0.5], ["Br", "2m", 0.2603, 0, 0.3338], ["Br", "2n", 0.2589, 0.5, 0.8328]], "relaxed_in": "r²SCAN+rVV10", "starting_structure": "a calculated one from the Alexandria database"}, "ground_state": {"method": "r²SCAN+rVV10", "program": "dft", "energy_above_hull_meV_per_atom": 50, "magnetic_order": "none"}, "notes_on_the_results": {"notes": ["Every transition is moved up by 0.45 eV, which without the coupling would make the least direct gap 4.29 eV, as in HSE06. The coupling narrows r²SCAN's least direct gap by 0.64 eV, to 3.20 eV, which the shift makes 3.65 eV. It narrows r²SCAN's band gap by 0.55 eV, and the same change turns the 4.05 eV in HSE06 into 3.50 eV.", "All polarisations reach 1 per μm together, at 3.65 eV.", "Up to 11 eV, the mean ε₂, smoothed by 0.1 eV, has peaks of 4.0 at 5.1 eV, 5.3 at 6.4 eV and 3.6 at 9.3 eV.", "Without the coupling, by the same functional and shift, absorption would reach 1 per μm at 4.29 eV, which is 0.24 eV above its band gap of 4.05 eV; the spread between polarisations would be 0.49 eV; the index at 589 nm would be 2.03; the Abbe number would be 19.8; a film's efficiency would be 0.0%."]}, "run_times": {"this_property": ["r²SCAN single point, 2 runs (6 atoms): 11 s (168 k-points) and 18 s (48 k-points) on 4 vCPUs (Intel Xeon).", "r²SCAN single point with band energies, 2 runs (6 atoms, 48 k-points): 27 s (bands at 36 k-points) and 28 s (bands at 98 k-points) on 4 vCPUs (Intel Xeon).", "HSE06 single point with band energies (6 atoms, 45 k-points, bands at 9 k-points): 12 s on 16 vCPUs (Intel Xeon).", "r²SCAN+SOC single point with band energies (6 atoms, 48 k-points, with a search for the band edges over many further k-points): 7 s on 16 vCPUs (Intel Xeon).", "r²SCAN+SOC single point with independent-particle optics (6 atoms, 96 k-points, 2,592-point k-mesh for the optics, 138 bands): 6.2 min on 16 vCPUs (Intel Xeon).", "r²SCAN single point with independent-particle optics (6 atoms, 96 k-points, 2,592-point k-mesh for the optics, 69 bands): 49 s on 16 vCPUs (Intel Xeon).", "r²SCAN single point with independent-particle optics (6 atoms, 80 k-points, 40-point k-mesh for the optics, 69 bands, k·p interpolation between the k-points): 44 s on 4 vCPUs (Intel Xeon).", "Together these used 2.1 vCPU-hours."]}}